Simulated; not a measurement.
{"formula": "AgBr", "space_group": "Fm-3m", "property": "the optical frequencies, with the atoms that move in each", "method": {"name": "lattice dynamics at Γ, starting from the crystal as relaxed in rVV10", "program": "VASP 6.6.1", "run_in": "rVV10", "as_run": ["VASP calculated the vibrations at Γ from displacements in rVV10, for the relaxed crystal."], "in_general": "The harmonic frequencies at the zone centre of the primitive cell are calculated in the ground state's own method and magnetic order, for a metal or an insulator. They leave out the longitudinal shift, anharmonicity and the rest of the zone, so they can't show that a crystal is stable. Against 15 or more crystals' measurements, r²SCAN's and HSE06's highest frequency was typically 2 or 3% off, more if soft. Our DFT code gives the force constants, or VASP the forces on displaced atoms, from which our own scripts take them. The scripts impose the crystal's symmetry and the acoustic sum rule, and find the modes."}, "notes": ["VASP calculated the vibrations at Γ from displacements in rVV10, for the relaxed crystal."], "structure": {"cell": {"a": 5.843}, "sites": [["Ag", "4a", 0, 0, 0], ["Br", "4b", 0.5, 0.5, 0.5]], "relaxed_in": "rVV10", "starting_structure": "a measured one from the Crystallography Open Database"}, "values": {"lowest_optical_vibration_at_Γ_in_cm⁻¹": 84, "highest_vibration_at_Γ_without_the_longitudinal_shift_in_cm⁻¹": 84}, "notes_on_the_results": {"notes": ["Optical vibrations at Γ in cm⁻¹: 84 (×3). Its kinetic energy is 57% Br and 43% Ag. In a polar crystal these are the transverse frequencies.", "Each element's frequency in cm⁻¹, if one of its atoms moved in every primitive cell, all in step, with the other atoms held, as a root mean square over sites and directions: Ag 55 and Br 64. The root mean square of all the frequencies at Γ, with the three acoustic ones as zero, is 59 cm⁻¹."]}, "run_times": {"this_calculation": ["VASP, rVV10 forces in one displaced cell for Γ phonons, 2 runs (2 atoms, 7×7×7 k-mesh): 42 to 55 s each on 16 vCPUs (AMD EPYC)."]}}